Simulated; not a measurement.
{"material": "amorphous SiO₂/largely crystalline HfO₂ with an oxide layer of 75% Ho and 25% Nb", "family": "dipole layers between amorphous silica and largely crystalline hafnia", "design": {"dopant": "Nb", "codopant": "Ho", "share": 75}, "added_cations_1e14_per_cm2": {"Ho": 5.44, "Nb": 1.81}, "method": "Learned potentials made this structure. NEP89 quenched the two films, and PET-MAD relaxed them, and then, with every mass set to 25 u, melted the middle of the stack at 5000 K, held it at 3200 K for 4.5 ps, cooled it to 1400 K in 9 ps and then to 100 K, and relaxed it. r²SCAN in our DFT code at 500 eV (PAW, Γ point, dipole correction) then relaxed it for up to 12 steps, towards 0.12 eV/Å. Atoms tagged 0 stayed where the potentials put them, and those tagged 2 moved as one body. The undoped stacks' and crystalline oxides' values were calculated beforehand in our DFT code, with the same PAW files. A threshold shift is the vacuum step of a blank, which is the same stack with a layer of HfO₂, less this stack's. The learned potential is poor for open 4f shells, so it melted Y in place of Ho, and only the DFT relaxation tells the two apart. There Ho is trivalent, with its 4f electrons held in the core, so their levels are left out of the gap.", "check_against_measurements": "This method missed its check: for six elements, differences between mean shifts were 0.32 V off, where 0.25 was allowed and predicting no change gives 0.44. That supports a large change's direction, and not its size. The other quantities are unchecked. No measured shift was compared for Ho. No measured shift was compared for Nb.", "limits": "There is no silicon channel, gate metal or fixed charge, and the layer was put at the interface by hand. The potentials have no explicit long-range electrostatics. PET-MAD's energies favour large dipoles more than r²SCAN's do, so it probably exaggerates differences between layers. The slab's free faces can set its gap. The melt's height is fixed by an assumed volume for each oxide, which the added thickness mostly repeats.", "note": "This is one small glass. Its step scatters from glass to glass by 0.6 to 1.2 V, depending on the layer, so only the mean of many is a prediction. A state's shares are as our DFT code divides it among the atoms, and another division would give other shares.", "caution": "Some of these results are doubtful; see the notes after them.", "zero_of_the_shifts": "The blank only adds HfO₂ to HfO₂, which should shift nothing, yet its vacuum step lies 0.26 ± 0.05 V from that of the stack with no layer, for an unknown cause. So the zero of these shifts is unsure by about that much, and those from the blank were mostly more negative than the measured ones.", "threshold_shift_of_all_cells_V": {"mean": -0.393, "standard_error": 0.077, "cells": 127, "mean_from_the_stack_with_no_layer": -0.137}, "r2SCAN": {"vacuum_step_hafnia_less_silica_eV": -0.032, "slab_gap_eV": 3.913, "highest_filled_state_shares": {"Si": 0.0, "O": 0.95, "Hf": 0.05, "Nb": 0.0, "Ho": 0.0}, "lowest_empty_state_shares": {"Si": 0.15, "O": 0.53, "Hf": 0.03, "Nb": 0.22, "Ho": 0.07}, "threshold_shift_V": -1.361, "largest_force_left_eV_per_angstrom": 0.04, "dopants": {"Ho": {"effective_coordination_number": 5.31, "oxygen_bond_angstrom": 2.229, "share_of_its_oxygens_on_Si": 0.35, "share_of_its_oxygens_on_Hf": 0.43}, "Nb": {"effective_coordination_number": 3.94, "oxygen_bond_angstrom": 1.88, "share_of_its_oxygens_on_Si": 0.0, "share_of_its_oxygens_on_Hf": 0.5}}, "Si_O_Si_bridges": 45, "oxygens_on_one_Si": 6, "O_O_bonds": 0}, "structure_from_the_learned_potentials": {"cell_angstrom": [10.5, 10.5, 29.0], "elements": "Si O O O O O O O O O Si Si O Si O O O O O Si O O Si Si Si O O Si O O O O O Si Si Si Si O O O Si O Si O O Si O Si O O O O O O O Si Si O O Si O Si Si O O Si O O O O O Si Hf Hf O Hf Hf O O O Hf O Hf O O O O O O O O O O O Hf Hf O O O O O O O O O O O Hf O O O Hf O Hf Hf O Hf O O Hf O Hf Hf O O Hf O O Hf O O Hf Hf O Hf O O O Hf O Hf O O Hf Nb Nb O O O O O O Ho O O Ho O Ho Ho Ho O O O O Ho O", "tags": "0100100000001111101000011001101000111101010101101010101100100110000111101112121222122222222111221122211212211212121112121222111221112121111212211111111111111111111111", "positions_angstrom": [[1.001, 0.464, 6.187], [0.812, 9.224, 9.827], [0.733, 9.462, 5.561], [10.414, 1.648, 5.846], [1.038, 8.87, 14.614], [9.079, 9.995, 8.524], [3.467, 5.588, 7.4], [7.79, 6.24, 5.199], [2.524, 7.428, 5.574], [0.857, 7.606, 7.512], [3.625, 1.691, 6.651], [9.263, 5.832, 5.782], [9.03, 1.966, 12.217], [4.013, 9.134, 11.219], [6.213, 1.606, 12.253], [7.244, 3.953, 12.011], [7.372, 6.565, 11.564], [1.061, 4.887, 7.749], [0.816, 0.66, 12.681], [0.24, 6.236, 8.142], [2.949, 3.075, 7.138], [9.174, 3.035, 7.879], [0.988, 7.881, 5.91], [8.149, 5.143, 11.338], [2.47, 3.641, 11.205], [4.939, 6.402, 5.251], [7.831, 2.153, 5.821], [0.056, 1.586, 11.666], [0.575, 6.614, 9.753], [4.55, 7.909, 7.331], [4.826, 1.606, 10.084], [6.599, 3.22, 7.879], [0.977, 0.293, 7.793], [2.572, 4.368, 8.012], [7.549, 2.409, 11.656], [0.061, 10.418, 9.06], [1.058, 7.903, 10.678], [7.34, 8.984, 10.383], [10.41, 6.859, 5.189], [5.193, 8.159, 11.872], [3.802, 6.824, 6.366], [7.692, 2.269, 10.04], [9.294, 2.764, 6.255], [8.151, 4.774, 9.702], [5.089, 1.95, 5.983], [6.477, 7.686, 10.889], [2.728, 3.964, 9.614], [7.906, 3.385, 8.856], [0.968, 2.996, 11.543], [3.947, 0.714, 7.884], [4.007, 0.03, 12.109], [9.305, 6.053, 7.406], [10.422, 1.114, 10.12], [6.349, 5.993, 7.361], [2.71, 8.108, 11.214], [4.678, 1.515, 11.675], [7.565, 9.588, 8.855], [6.233, 4.165, 5.424], [9.562, 5.149, 12.048], [6.339, 5.727, 5.754], [6.504, 0.295, 8.629], [4.962, 0.413, 9.037], [0.248, 7.756, 13.716], [2.498, 0.951, 5.739], [7.126, 8.416, 7.836], [6.422, 2.822, 6.292], [9.533, 4.225, 5.53], [1.956, 2.705, 14.928], [5.687, 7.056, 9.626], [3.584, 2.668, 11.952], [4.434, 9.537, 9.731], [5.906, 7.376, 8.066], [1.719, 2.846, 19.682], [8.845, 2.835, 19.692], [0.315, 7.927, 12.08], [8.765, 7.065, 23.382], [5.281, 8.062, 19.636], [1.762, 8.32, 21.798], [3.467, 9.492, 20.076], [1.765, 0.345, 21.992], [3.514, 9.732, 22.281], [5.264, 8.32, 21.8], [6.99, 5.317, 18.496], [0.017, 5.916, 23.805], [3.514, 3.109, 23.752], [8.764, 5.593, 21.996], [0.014, 8.355, 23.754], [5.263, 3.069, 21.796], [7.01, 3.108, 23.752], [7.014, 8.358, 23.757], [3.516, 0.669, 23.806], [10.423, 6.951, 19.765], [3.259, 4.246, 20.109], [9.005, 9.306, 18.104], [3.515, 4.48, 22.281], [0.014, 9.73, 22.284], [3.606, 6.955, 19.968], [6.973, 6.895, 19.995], [0.015, 3.107, 23.75], [7.013, 0.668, 23.811], [1.765, 3.07, 21.796], [3.506, 1.69, 19.811], [0.066, 4.209, 20.148], [3.515, 5.918, 23.808], [5.34, 6.589, 18.113], [8.764, 8.32, 21.8], [5.266, 0.344, 21.992], [0.078, 0.208, 18.45], [5.211, 4.053, 18.392], [5.263, 5.594, 21.993], [10.121, 3.848, 15.416], [7.014, 9.73, 22.286], [5.063, 5.459, 13.943], [1.766, 7.065, 23.38], [5.334, 2.598, 19.705], [0.06, 1.632, 19.95], [7.228, 0.243, 18.259], [8.763, 0.344, 21.997], [1.722, 9.229, 18.024], [5.265, 1.815, 23.38], [7.007, 9.463, 19.933], [8.764, 1.816, 23.381], [5.264, 7.065, 23.382], [7.013, 5.919, 23.806], [5.359, 1.162, 18.13], [3.504, 0.2, 18.29], [7.128, 1.669, 19.867], [0.015, 0.668, 23.806], [1.766, 1.817, 23.379], [1.3, 6.469, 14.013], [0.094, 9.474, 20.141], [1.776, 8.038, 19.711], [7.013, 4.481, 22.281], [1.757, 1.442, 18.07], [0.015, 4.481, 22.28], [8.901, 1.398, 18.111], [7.075, 4.159, 20.179], [8.804, 4.216, 18.21], [8.69, 8.027, 19.69], [1.767, 5.595, 21.989], [10.368, 5.63, 18.199], [3.51, 8.359, 23.751], [8.764, 3.07, 21.797], [3.666, 5.473, 18.529], [0.769, 2.761, 16.318], [5.354, 6.005, 15.675], [8.457, 6.735, 18.031], [0.002, 6.764, 16.555], [1.875, 6.494, 18.292], [3.852, 7.829, 14.856], [3.557, 5.672, 16.437], [2.398, 4.967, 12.099], [0.47, 4.486, 13.454], [0.248, 0.934, 16.134], [6.65, 4.972, 16.417], [5.237, 9.413, 15.771], [9.24, 7.646, 14.159], [1.784, 0.388, 14.626], [8.556, 8.054, 16.161], [2.02, 7.49, 16.237], [4.93, 9.142, 17.935], [7.201, 10.063, 16.36], [3.397, 0.056, 16.14], [6.452, 7.56, 15.604], [3.493, 6.61, 13.112], [1.287, 3.949, 17.841]]}, "structure_after_r2SCAN": {"cell_angstrom": [10.5, 10.5, 29.0], "elements": "Si O O O O O O O O O Si Si O Si O O O O O Si O O Si Si Si O O Si O O O O O Si Si Si Si O O O Si O Si O O Si O Si O O O O O O O Si Si O O Si O Si Si O O Si O O O O O Si Hf Hf O Hf Hf O O O Hf O Hf O O O O O O O O O O O Hf Hf O O O O O O O O O O O Hf O O O Hf O Hf Hf O Hf O O Hf O Hf Hf O O Hf O O Hf O O Hf Hf O Hf O O O Hf O Hf O O Hf Nb Nb O O O O O O Ho O O Ho O Ho Ho Ho O O O O Ho O", "tags": "0100100000001111101000011001101000111101010101101010101100100110000111101112121222122222222111221122211212211212121112121222111221112121111212211111111111111111111111", "positions_angstrom": [[1.001, 0.464, 6.187], [0.81, 9.261, 9.798], [0.733, 9.462, 5.561], [10.414, 1.648, 5.846], [0.852, 8.926, 14.5], [9.079, 9.995, 8.524], [3.467, 5.588, 7.4], [7.79, 6.24, 5.199], [2.524, 7.428, 5.574], [0.857, 7.606, 7.512], [3.625, 1.691, 6.651], [9.263, 5.832, 5.782], [9.029, 1.975, 12.201], [3.998, 9.167, 11.202], [6.2, 1.625, 12.226], [7.229, 3.967, 11.991], [7.333, 6.57, 11.553], [1.061, 4.887, 7.749], [0.822, 0.599, 12.511], [0.24, 6.236, 8.142], [2.949, 3.075, 7.138], [9.174, 3.035, 7.879], [0.988, 7.881, 5.91], [8.112, 5.16, 11.304], [2.435, 3.661, 11.198], [4.939, 6.402, 5.251], [7.831, 2.153, 5.821], [0.036, 1.603, 11.601], [0.569, 6.632, 9.731], [4.55, 7.909, 7.331], [4.814, 1.632, 10.067], [6.599, 3.22, 7.879], [0.977, 0.293, 7.793], [2.572, 4.368, 8.012], [7.544, 2.424, 11.654], [0.047, 10.444, 9.049], [1.03, 7.937, 10.638], [7.328, 8.985, 10.376], [10.41, 6.859, 5.189], [5.161, 8.186, 11.852], [3.802, 6.824, 6.366], [7.691, 2.277, 10.037], [9.294, 2.764, 6.255], [8.105, 4.789, 9.668], [5.089, 1.95, 5.983], [6.446, 7.701, 10.896], [2.73, 3.976, 9.606], [7.906, 3.385, 8.856], [0.939, 3.007, 11.506], [3.947, 0.714, 7.884], [4.003, 0.061, 12.078], [9.305, 6.053, 7.406], [10.382, 1.18, 10.044], [6.349, 5.993, 7.361], [2.682, 8.15, 11.172], [4.664, 1.551, 11.66], [7.565, 9.588, 8.855], [6.233, 4.165, 5.424], [9.55, 5.176, 11.942], [6.339, 5.727, 5.754], [6.504, 0.295, 8.629], [4.964, 0.428, 9.039], [0.062, 7.801, 13.625], [2.498, 0.951, 5.739], [7.126, 8.416, 7.836], [6.422, 2.822, 6.292], [9.533, 4.225, 5.53], [1.49, 2.788, 14.744], [5.672, 7.065, 9.62], [3.564, 2.699, 11.931], [4.429, 9.55, 9.715], [5.906, 7.376, 8.066], [1.443, 2.947, 19.428], [8.593, 2.956, 19.45], [0.247, 7.96, 12.002], [8.493, 7.17, 23.123], [5.013, 8.177, 19.384], [1.489, 8.425, 21.538], [3.198, 9.595, 19.821], [1.492, 0.45, 21.733], [3.242, 9.837, 22.022], [4.992, 8.425, 21.54], [6.735, 5.425, 18.257], [-0.255, 6.021, 23.546], [3.242, 3.214, 23.493], [8.492, 5.698, 21.737], [-0.258, 8.46, 23.495], [4.99, 3.174, 21.537], [6.738, 3.213, 23.492], [6.741, 8.463, 23.498], [3.243, 0.774, 23.547], [10.14, 7.068, 19.52], [2.972, 4.347, 19.836], [8.736, 9.44, 17.87], [3.242, 4.585, 22.022], [-0.258, 9.835, 22.025], [3.357, 7.056, 19.713], [6.701, 6.995, 19.761], [-0.257, 3.212, 23.491], [6.741, 0.773, 23.551], [1.492, 3.175, 21.537], [3.236, 1.803, 19.54], [-0.202, 4.319, 19.888], [3.243, 6.023, 23.549], [5.095, 6.701, 17.839], [8.491, 8.425, 21.54], [4.994, 0.449, 21.733], [-0.174, 0.293, 18.224], [4.958, 4.154, 18.15], [4.991, 5.699, 21.734], [9.693, 3.91, 15.181], [6.742, 9.836, 22.027], [4.862, 5.592, 13.761], [1.494, 7.17, 23.12], [5.083, 2.692, 19.458], [-0.202, 1.729, 19.714], [7.013, 0.382, 18.005], [8.491, 0.449, 21.738], [1.466, 9.299, 17.766], [4.993, 1.92, 23.12], [6.727, 9.571, 19.651], [8.492, 1.921, 23.122], [4.992, 7.17, 23.123], [6.74, 6.024, 23.547], [5.114, 1.241, 17.905], [3.244, 0.315, 18.048], [6.894, 1.772, 19.609], [-0.257, 0.773, 23.547], [1.493, 1.922, 23.12], [1.103, 6.506, 13.947], [-0.159, 9.567, 19.888], [1.512, 8.121, 19.475], [6.741, 4.586, 22.022], [1.472, 1.534, 17.805], [-0.257, 4.586, 22.021], [8.685, 1.564, 17.83], [6.805, 4.252, 19.922], [8.529, 4.34, 17.968], [8.406, 8.135, 19.449], [1.495, 5.7, 21.73], [10.086, 5.75, 17.965], [3.238, 8.464, 23.492], [8.491, 3.174, 21.538], [3.426, 5.575, 18.288], [0.267, 2.803, 16.131], [5.14, 6.137, 15.502], [8.179, 6.868, 17.777], [-0.25, 6.904, 16.342], [1.602, 6.542, 18.088], [3.63, 7.931, 14.731], [3.3, 5.762, 16.211], [2.31, 4.989, 12.07], [0.378, 4.498, 13.4], [-0.097, 0.924, 15.931], [6.423, 5.062, 16.188], [4.987, 9.521, 15.571], [9.028, 7.768, 13.968], [1.527, 0.46, 14.556], [8.303, 8.192, 15.948], [1.796, 7.571, 16.09], [4.597, 9.212, 17.663], [6.948, 10.178, 16.127], [3.195, 0.227, 15.911], [6.242, 7.683, 15.396], [3.262, 6.702, 13.033], [0.896, 4.002, 17.565]]}, "notes_on_the_results": {"known_limit": "Where our DFT code holds a lanthanide's 4f shell in the core, it uses pslibrary's PAW files with an added f projector. That projector was set by agreement with VASP, so a repeat in VASP isn't wholly independent. "}, "run_times": ["melt and quench of 2 cells with the learned potential PET-MAD, 64 runs (166 atoms): 2,017 to 4,886 s each on 4 vCPUs (AMD EPYC, Intel Xeon).", "r²SCAN relaxation in our DFT code, 128 runs (166 atoms): 128 to 1,450 s each on 16 vCPUs (AMD EPYC, Intel Xeon).", "HSE06 single point in our DFT code, 4 runs (166 atoms): 413 to 630 s each on 16 vCPUs (AMD EPYC)."]}